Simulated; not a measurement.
{"property": "hyperfine couplings of a paramagnetic defect, as ESR and ENDOR would see them", "host": "α-Al₂O₃", "formula": "Al2O3", "defect": "an interstitial O next to an interstitial O", "symbol": "O_i–O_i", "charge": 1, "spin_S": "1/2", "method": "Every coupling is calculated by DFT, and not measured, in the plane-wave PAW program VASP 6.6.1 (a patched build), with the tensors as in Szász, Hornos, Marsman and Gali (Phys. Rev. B 88, 075202). Each is under its method's name: the screened hybrid HSE06; DD-PBE0, an unscreened hybrid with a share of 1/ε∞ = 0.322 of exact exchange (with ε∞ from r²SCAN in our DFT code); the meta-GGA r²SCAN; or the GGA PBEsol. With less exact exchange a trapped carrier tends to spread further. The cell has 190 sites, on r²SCAN's lattice from our DFT code, with the Γ point alone, a cutoff of 400 eV and the PAW files Al_GW and O. The starting structure and the spin came from an earlier search over sites, shapes and spins, in r²SCAN and HSE06 in our DFT code. HSE06 relaxed it at that spin, aiming at forces under 0.05 eV/Å. Each method was then made self-consistent at that one structure and spin, from HSE06's orbitals. The contact term includes VASP's perturbative term for the core's polarisation at O, which VASP finds with a GGA's potential in every method. It leaves out the frozen core's polarisation at Al. The calculation is scalar-relativistic, with no spin–orbit coupling, and so has no g shift and no orbital term. It has no vibrations either. Nuclear spins, moments and abundances are from EasySpin's table, after Stone (IAEA INDC(NDS)-0658 and 0650).", "lab_check": "For nuclei other than transition-metal guests' own, the method passed its check against 73 measured couplings of 45 centres: HSE06's median error in a coupling's size was 7%, with 65 within 30%. DD-PBE0's was 7%, r²SCAN's 10% and PBEsol's 19%. HSE06's median error in 16 measured quadrupole couplings' sizes was 8%, and 58 of 71 centres had the point group of their source's model. Signs weren't checked, and many of the measured values were read from abstracts or from others' tables. Another 8 measured centres have no finished calculation.", "known_error": "In tests in HSE06 on a few centres, the largest coupling of the atom with the most spin changed by up to 7% in a cell twice as large (5 centres, in SiC, AlN, Si₃N₄ and HfO₂), by up to 3% with a higher cutoff and finer grids (9 centres), and by under 1% when relaxed further (10). In the first two of those tests, weaker couplings changed by up to 11% and 6%. All of those were at the Γ point. For five more centres in smaller cells of InGaZnO₄, In₂O₃ and ZnO, three of them at a mean-value point, the higher cutoff and finer grids changed none by over 4%. In narrower gaps the spin reaches further, and the errors are larger: for Se⁺ in Si, in PBEsol, 512 sites on a mesh changed the nearest Si's coupling by about 20%, and a weaker one by over a factor of two. Each PAW file was tested on a few small radicals or free ions, against all-electron X2C in PySCF in the same functional, with the coupling's operator by our own code. Each isotope below has VASP's error in a for the worst test with s-like spin, and for the worst with pure p or d spin, whose a comes from polarisation alone, where there was such a test. Those errors are percentages of the all-electron HSE06 value, and a positive one lies on the side away from zero. With p or d spin, much of r²SCAN's and PBEsol's difference from HSE06 in a is this error in the core's treatment, so b and the atoms' spins compare the functionals more fairly. The field gradients weren't tested in that way. Quadrupole couplings of B, Zn, Ga, Ge and In may be somewhat off. Searching 61 defects again, with three times the random moves, found a lower state at 7 of their 183 stable charges (4%).", "definitions": "Couplings are for H = S·A·I, with the state's whole spin S, and include the sign of the isotope's magnetic moment. The isotropic part a is the contact term. The axial part b is half of the dipolar principal value of largest size, so an axial tensor has a + 2b along its axis and a − b across it. At g = 2, 28.0 MHz splits a line by 1 mT. Vzz is the electric field gradient's principal value of largest size, and η is |Vxx − Vyy|/|Vzz|. In the methods other than HSE06, b and Vzz are from the principal values whose axes lie nearest to HSE06's. An atom's spin is the net spin, in electrons, of all the space that is nearer to it than to any other atom, so a vacancy's is shared among its neighbours. The parts by angular momentum are those within its PAW sphere, which misses much of a diffuse orbital and can take in some of a neighbour's. Places are in Å from the defect's middle. They and the axes are in the Cartesian frame of the primitive cell below. A small v is a vacancy.", "notes": ["The quadrupole coupling of Al may be somewhat too small, through its PAW file."], "structure_in_HSE06": {"in_words": "One O lies 0.89 Å from a 4-fold site of O, with 1 O at 1.33 Å and 1 Al at 1.77 Å. One O lies 0.77 Å from a 4-fold site of O, with 1 O at 1.39 Å and 2 Al at 1.80 to 1.83 Å. Those two atoms are 2.14 Å apart. Of the host's other atoms, these have drawn apart: Al–O from 1.97 to 2.73 Å and Al–O from 1.86 to 2.49 Å.", "atoms_as_element_x_y_z_spin": ["O -1.75 0.45 -0.17 0.55", "O 0.34 0.21 0.17 0.05", "O -1.36 1.60 0.35 0.26", "O 1.42 -0.65 0.00 0.01", "Al -2.24 -0.58 1.18 0.00", "Al 0.27 1.16 1.70 0.00", "Al 0.29 1.16 -1.38 0.00", "O -3.85 -0.26 0.23 0.09", "Al 0.25 -1.85 -0.76 0.00", "O 1.00 2.43 0.15 0.01", "O -2.91 1.25 -2.08 0.01", "Al -2.26 2.68 -0.81 0.00", "O -1.38 -1.92 0.19 0.00", "O -0.43 -0.43 -2.07 0.01", "O -0.70 -0.31 2.36 0.00"]}, "spin_on_all_atoms_by_element": {"HSE06": {"Al": 0.0, "O": 1.0}, "DD-PBE0": {"Al": -0.01, "O": 1.0}, "r²SCAN": {"Al": 0.0, "O": 1.0}, "PBEsol": {"Al": 0.01, "O": 0.99}}, "isotopes": {"¹⁷O": {"I": "5/2", "γ/2π_MHz/T": -5.774, "Q_barn": -0.0256, "natural_abundance_percent": 0.038, "tests_on_radicals": {"with s-like spin": {"all_electron_a_in_HSE06_MHz": -275, "VASP's_error_percent": {"HSE06": 3, "r²SCAN": 15, "PBEsol": 6}}, "with pure p spin": {"all_electron_a_in_HSE06_MHz": -58.8, "VASP's_error_percent": {"HSE06": 5, "r²SCAN": 69, "PBEsol": 19}}, "VASP's_error_in_b_in_HSE06_percent": 2}}, "²⁷Al": {"I": "5/2", "γ/2π_MHz/T": 11.103, "Q_barn": 0.1466, "natural_abundance_percent": 100.0, "tests_on_radicals": {"with s-like spin": {"all_electron_a_in_HSE06_MHz": 640, "VASP's_error_percent": {"HSE06": -1, "r²SCAN": -5, "PBEsol": 0}}, "with pure p spin": {"all_electron_a_in_HSE06_MHz": -118, "VASP's_error_percent": {"HSE06": 4, "r²SCAN": 11, "PBEsol": -4}}, "VASP's_error_in_b_in_HSE06_percent": 0}}}, "about_the_shells": "No symmetry was imposed on the runs. The approximate point group has those of the crystal's operations that keep the nearby atoms within 0.07 Å (0.2 Å in a flexible network, if its bonds match), and the main spins and their couplings within 15%, in HSE06 or on a mesh if one was run. Spins and tensors are averaged over it, since the supercell and its k-point often have less symmetry than the defect. Where they split like nuclei by more than that, the group found is too low. A shell is the nuclei of one element that lie about as far from the defect's middle and whose principal values match within about 5% of the largest, by symmetry or by chance. Its values are their mean, and its place, neighbours and axis are those of one of them. Only the defect's own atoms, those with the most spin and the most strongly coupled are given, and none that lies nearly as close to the defect's image in the next cell. The values are for one frozen structure, whose spin can be gathered on fewer atoms than ESR finds. A real centre that hops or tunnels between like distortions shows their average, and one on another of the host's sites may differ.", "approximate_point_group": "C1", "shells": [{"nucleus": "¹⁷O", "count": 1, "role": "the defect's own and the one with the most spin in HSE06", "place_Å": "-1.75 0.45 -0.17", "neighbours": "1 O at 1.33 Å and 1 Al at 1.77 Å", "spin_on_each_atom": {"HSE06": 0.546, "DD-PBE0": 0.574, "r²SCAN": 0.497, "PBEsol": 0.448}, "spin_in_its_sphere_in_HSE06": {"s": 0.009, "p": 0.487}, "isotropic_a_MHz": {"HSE06": -46.0, "DD-PBE0": -53.4, "r²SCAN": -68.3, "PBEsol": -20.6}, "core's_part_of_a_in_HSE06_MHz": 85.2, "axial_b_MHz": {"HSE06": -102, "DD-PBE0": -107, "r²SCAN": -93.8, "PBEsol": -82.5}, "principal_values_in_HSE06_MHz": [-250, 56.8, 55.3], "axis_of_b_in_HSE06": "0.96 -0.26 -0.14", "quadrupole_coupling_eQVzz/h_MHz": {"HSE06": 14.8, "DD-PBE0": 15.2, "r²SCAN": 14.2, "PBEsol": 13.0}, "η_in_HSE06": 0.81}, {"nucleus": "¹⁷O", "count": 1, "role": "the defect's own", "place_Å": "0.34 0.21 0.17", "from_the_nearest_atom_with_the_most_spin_Å": 2.14, "neighbours": "1 O at 1.39 Å and 2 Al at 1.80 to 1.83 Å", "spin_on_each_atom": {"HSE06": 0.053, "DD-PBE0": 0.048, "r²SCAN": 0.068, "PBEsol": 0.08}, "spin_in_its_sphere_in_HSE06": {"s": 0.001, "p": 0.049}, "isotropic_a_MHz": {"HSE06": -1.84, "DD-PBE0": -0.95, "r²SCAN": -8.5, "PBEsol": -5.25}, "core's_part_of_a_in_HSE06_MHz": 9.0, "axial_b_MHz": {"HSE06": -9.73, "DD-PBE0": -8.8, "r²SCAN": -12.6, "PBEsol": -14.3}, "principal_values_in_HSE06_MHz": [-21.3, 9.67, 6.11], "axis_of_b_in_HSE06": "0.73 0.64 0.26", "quadrupole_coupling_eQVzz/h_MHz": {"HSE06": -17.0, "DD-PBE0": -17.1, "r²SCAN": -16.9, "PBEsol": -16.1}, "η_in_HSE06": 0.26}, {"nucleus": "¹⁷O", "count": 1, "role": "the defect's own", "place_Å": "1.42 -0.65 0.00", "from_the_nearest_atom_with_the_most_spin_Å": 3.36, "neighbours": "1 O at 1.39 Å and 2 Al at 1.79 to 1.84 Å", "spin_on_each_atom": {"HSE06": 0.006, "DD-PBE0": 0.003, "r²SCAN": 0.015, "PBEsol": 0.024}, "spin_in_its_sphere_in_HSE06": {"p": 0.005}, "isotropic_a_MHz": {"HSE06": -0.49, "DD-PBE0": -0.42, "r²SCAN": -1.76, "PBEsol": -0.92}, "core's_part_of_a_in_HSE06_MHz": 0.91, "axial_b_MHz": {"HSE06": -2.73, "DD-PBE0": -2.36, "r²SCAN": -4.25, "PBEsol": -5.24}, "principal_values_in_HSE06_MHz": [-5.95, 3.42, 1.05], "axis_of_b_in_HSE06": "0.76 0.62 0.18", "quadrupole_coupling_eQVzz/h_MHz": {"HSE06": -19.0, "DD-PBE0": -19.2, "r²SCAN": -18.8, "PBEsol": -17.9}, "η_in_HSE06": 0.38}, {"nucleus": "¹⁷O", "count": 1, "place_Å": "-1.36 1.60 0.35", "from_the_nearest_atom_with_the_most_spin_Å": 1.33, "neighbours": "1 O at 1.33 Å and 2 Al at 1.82 to 2.16 Å", "spin_on_each_atom": {"HSE06": 0.259, "DD-PBE0": 0.258, "r²SCAN": 0.245, "PBEsol": 0.239}, "spin_in_its_sphere_in_HSE06": {"s": 0.004, "p": 0.218}, "isotropic_a_MHz": {"HSE06": -24.9, "DD-PBE0": -29.0, "r²SCAN": -32.8, "PBEsol": -11.2}, "core's_part_of_a_in_HSE06_MHz": 39.2, "axial_b_MHz": {"HSE06": -50.4, "DD-PBE0": -51.0, "r²SCAN": -47.0, "PBEsol": -43.8}, "principal_values_in_HSE06_MHz": [-126, 27.3, 23.8], "axis_of_b_in_HSE06": "0.94 -0.16 -0.29", "quadrupole_coupling_eQVzz/h_MHz": {"HSE06": -15.6, "DD-PBE0": -15.9, "r²SCAN": -15.6, "PBEsol": -14.7}, "η_in_HSE06": 0.51}, {"nucleus": "¹⁷O", "count": 1, "place_Å": "-3.85 -0.26 0.23", "from_the_nearest_atom_with_the_most_spin_Å": 2.25, "neighbours": "4 Al at 1.84 to 2.05 Å", "spin_on_each_atom": {"HSE06": 0.091, "DD-PBE0": 0.083, "r²SCAN": 0.107, "PBEsol": 0.111}, "spin_in_its_sphere_in_HSE06": {"s": 0.004, "p": 0.081}, "isotropic_a_MHz": {"HSE06": -25.5, "DD-PBE0": -26.7, "r²SCAN": -29.0, "PBEsol": -20.1}, "core's_part_of_a_in_HSE06_MHz": 13.3, "axial_b_MHz": {"HSE06": -16.4, "DD-PBE0": -15.3, "r²SCAN": -18.7, "PBEsol": -18.4}, "principal_values_in_HSE06_MHz": [-58.2, -9.2, -9.01], "axis_of_b_in_HSE06": "0.90 0.35 -0.27", "quadrupole_coupling_eQVzz/h_MHz": {"HSE06": 2.01, "DD-PBE0": 2.15, "r²SCAN": 1.68, "PBEsol": 1.58}, "η_in_HSE06": 0.21}, {"nucleus": "²⁷Al", "count": 1, "place_Å": "-2.24 -0.58 1.18", "from_the_nearest_atom_with_the_most_spin_Å": 1.77, "neighbours": "6 O at 1.77 to 1.98 Å", "spin_on_each_atom": {"HSE06": -0.005, "DD-PBE0": -0.005, "r²SCAN": -0.005, "PBEsol": -0.003}, "spin_in_its_sphere_in_HSE06": {"s": -0.002, "p": -0.004}, "isotropic_a_MHz": {"HSE06": -20.0, "DD-PBE0": -20.9, "r²SCAN": -19.7, "PBEsol": -16.7}, "axial_b_MHz": {"HSE06": 1.33, "DD-PBE0": 1.37, "r²SCAN": 1.06, "PBEsol": 1.07}, "principal_values_in_HSE06_MHz": [-21.6, -21.0, -17.3], "axis_of_b_in_HSE06": "-0.28 -0.68 0.68", "quadrupole_coupling_eQVzz/h_MHz": {"HSE06": -12.1, "DD-PBE0": -12.0, "r²SCAN": -12.2, "PBEsol": -12.6}, "η_in_HSE06": 0.26}, {"nucleus": "²⁷Al", "count": 1, "place_Å": "0.27 1.16 1.70", "from_the_nearest_atom_with_the_most_spin_Å": 2.85, "neighbours": "6 O at 1.77 to 2.16 Å", "spin_on_each_atom": {"HSE06": 0.002, "DD-PBE0": 0.002, "r²SCAN": 0.002, "PBEsol": 0.002}, "spin_in_its_sphere_in_HSE06": {"s": -0.001, "d": 0.001}, "isotropic_a_MHz": {"HSE06": -5.73, "DD-PBE0": -5.79, "r²SCAN": -5.4, "PBEsol": -4.21}, "axial_b_MHz": {"HSE06": 0.96, "DD-PBE0": 0.99, "r²SCAN": 0.87, "PBEsol": 0.84}, "principal_values_in_HSE06_MHz": [-6.93, -6.44, -3.81], "axis_of_b_in_HSE06": "0.84 -0.12 0.53", "quadrupole_coupling_eQVzz/h_MHz": {"HSE06": -10.5, "DD-PBE0": -10.6, "r²SCAN": -10.1, "PBEsol": -10.0}, "η_in_HSE06": 0.7}, {"nucleus": "²⁷Al", "count": 1, "place_Å": "0.29 1.16 -1.38", "from_the_nearest_atom_with_the_most_spin_Å": 2.48, "neighbours": "5 O at 1.77 to 2.11 Å", "spin_on_each_atom": {"HSE06": -0.002, "DD-PBE0": -0.003, "r²SCAN": -0.002, "PBEsol": -0.001}, "spin_in_its_sphere_in_HSE06": {"p": -0.001, "d": -0.001}, "isotropic_a_MHz": {"HSE06": -2.23, "DD-PBE0": -1.96, "r²SCAN": -2.52, "PBEsol": -2.67}, "axial_b_MHz": {"HSE06": 0.85, "DD-PBE0": 0.89, "r²SCAN": 0.79, "PBEsol": 0.71}, "principal_values_in_HSE06_MHz": [-3.16, -3.02, -0.52], "axis_of_b_in_HSE06": "0.74 0.25 -0.62", "quadrupole_coupling_eQVzz/h_MHz": {"HSE06": -7.48, "DD-PBE0": -7.55, "r²SCAN": -7.25, "PBEsol": -7.21}, "η_in_HSE06": 0.94}], "agreement_between_methods": {"about": "Each is against HSE06. The overlap is 1 − Σ|s − s′|/Σ(|s| + |s′|) over all atoms, and is 1 where their spins are the same. The counts and the mean are over the shells above that have a principal value of 5 MHz or more in HSE06, and the mean is of the changes' sizes, in the principal value whose axis lies nearest to that of HSE06's largest.", "DD-PBE0": {"overlap_of_the_atoms'_spins": 0.97, "shells_with_the_same_sign_of_a": "7 of 7", "same_strongest_shell": true, "mean_change_in_the_largest_principal_value_percent": 6}, "r²SCAN": {"overlap_of_the_atoms'_spins": 0.94, "shells_with_the_same_sign_of_a": "7 of 7", "same_strongest_shell": true, "mean_change_in_the_largest_principal_value_percent": 22}, "PBEsol": {"overlap_of_the_atoms'_spins": 0.88, "shells_with_the_same_sign_of_a": "7 of 7", "same_strongest_shell": true, "mean_change_in_the_largest_principal_value_percent": 34}}, "host_crystal": {"space_group": "R-3c", "primitive_cell_Å": ["-4.7596 0.0000 0.0000", "2.3798 -4.1219 0.0000", "-2.3798 1.3740 4.3321"], "supercell_matrix": [[-2, -3, -1], [0, 2, -1], [3, 0, -1]], "nearest_image_Å": 12.7}, "run_times": ["a rough start in PBEsol or PBEsol+U, an HSE06 relaxation, and the couplings in HSE06 and then in the three other methods, in VASP (192 atoms): 7,325 s on 16 vCPUs (AMD EPYC)."]}